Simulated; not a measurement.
{"formula": "CsSrF3", "space_group": "Pm-3m", "property": "dielectric response", "method": {"name": "r²SCAN perturbation theory, at 0 K", "program": "dft", "known_error": "In our tests against measurements, in r²SCAN, electronic permittivities of main-group and closed-shell compounds were typically 4% too high (65 crystals), and static ones from 20 to 40 were 16% off (20, mostly measured at room temperature)."}, "notes": ["The indices and the reflectance, at normal incidence, hold well below the gap and above the vibrations, and the polarisability is by Clausius and Mossotti's relation.", "Tensors have x along a and y in the plane of a and b, and a Born tensor is that of the atom at its site's listed position, with a row for each direction of the field.", "The listed frequencies are harmonic, at Γ and transverse, with each degenerate set given once. Stability away from Γ wasn't calculated.", "The remaining notes are on the crystal's structure and ground state.", "The gap of a halide in r²SCAN is typically 25 to 35% too narrow, by our tests."], "structure": {"cell": {"a": 4.763}, "sites": [["Cs", "1a", 0, 0, 0], ["Sr", "1b", 0.5, 0.5, 0.5], ["F", "3c", 0, 0.5, 0.5]], "relaxed_in": "r²SCAN", "starting_structure": "a calculated one from the Materials Project"}, "values": {"static_permittivity": 23.5, "electronic_permittivity": 2.16, "ionic_permittivity": 21.3, "refractive_index": 1.47, "principal_refractive_indices": [1.471, 1.471, 1.471], "birefringence": 0.0, "reflectance_below_the_gap": 0.036, "electronic_polarisability_Å3_per_formula_unit": 7.21, "static_permittivity_tensor": [[23.5, 0, 0], [0, 23.5, 0], [0, 0, 23.5]], "electronic_permittivity_tensor": [[2.16, 0, 0], [0, 2.16, 0], [0, 0, 2.16]], "born_charges_e": [{"site": "Cs", "mean": 1.28}, {"site": "Sr", "mean": 2.43}, {"site": "F", "mean": -1.24, "tensor": [[-1.65, 0, 0], [0, -1.03, 0], [0, 0, -1.03]]}], "infrared_active_frequencies_cm-1": [42, 119, 355], "permittivity_that_each_adds": [17.9, 2.69, 0.66], "other_optical_frequencies_cm-1": [62], "highest_polar_longitudinal_frequency_cm-1": 417}, "ground_state": {"method": "r²SCAN", "program": "dft", "energy_above_hull_meV_per_atom": 18, "magnetic_order": "none"}, "notes_on_the_results": {"notes": ["Of the 21.3 that the ions add to the mean permittivity, 17.9 comes from the vibration at 42 cm⁻¹ (kinetic energy 46% Cs, 42% F and 12% Sr) and 2.69 from that at 119 cm⁻¹ (52% F and 42% Sr). The polar vibrations' mean frequency, weighted by what each adds and taken over inverse squares, is 45 cm⁻¹.", "The lowest optical vibration's kinetic energy is 46% Cs, 42% F and 12% Sr, and the highest one's 86% F and 14% Sr.", "The structure's symmetry forbids piezoelectricity."]}, "run_times": {"this_property": ["r²SCAN DFPT Γ-point phonons, permittivity and Born charges with their ground state (5 atoms, 5×5×5 k-mesh, further k-points of its own for the field's response): 23 s on 4 vCPUs (Intel Xeon)."]}}